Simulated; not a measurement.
{"material": "amorphous SiO₂/largely crystalline HfO₂ with an oxide layer of 50% Ta and 50% Zr, at 10.9×10¹⁴ cations/cm²", "family": "thinner and thicker dipole layers between amorphous silica and largely crystalline hafnia", "design": {"dopant": "Ta", "codopant": "Zr", "share": 50, "cations": 12}, "added_cations_1e14_per_cm2": {"Ta": 5.44, "Zr": 5.44}, "method": "Learned potentials made this structure. NEP89 quenched the two films, and PET-MAD relaxed them, and then, with every mass set to 25 u, melted the middle of the stack at 5000 K, held it at 3200 K for 4.5 ps, cooled it to 1400 K in 9 ps and then to 100 K, and relaxed it. r²SCAN at 500 eV (PAW, Γ point, dipole correction) then relaxed it for up to 12 steps, towards 0.12 eV/Å. Atoms tagged 0 stayed where the potentials put them, and those tagged 2 moved as one body. The undoped stacks' and crystalline oxides' values were calculated beforehand in the DFT code, with the same PAW files. A threshold shift is the vacuum step of a blank, which is the same stack with a layer of HfO₂, less this stack's. The blank's layer has as many cations as this one. What HSE06 adds to the blank is taken from a blank with eight. No cell was tested for whether bonds still join the silica to the hafnia.", "check_against_measurements": "At this dose the method failed its check. With La, Al and Y, mean shifts from the blank were 0.37 V off, where predicting no shift gives 0.29, though the three came out in the measured order. From the stack with no layer, which wasn't the check's zero, they were 0.20 V off. The measured values were interpolated or scaled from other doses, and the other elements and quantities are unchecked at this one. Measured with Ta alone, in other stacks: about +0.1 V from a cap of unknown dose (Sato et al., VLSI Symposium 2008). No measured shift was compared for Zr.", "limits": "There is no silicon channel, gate metal or fixed charge, and the layer was put at the interface by hand. The potentials have no explicit long-range electrostatics. PET-MAD's energies favour large dipoles more than r²SCAN's do, so it probably exaggerates differences between layers. The slab's free faces can set its gap. The melt's height is fixed by an assumed volume for each oxide, which the added thickness mostly repeats.", "note": "This is one small glass. Its step scatters from glass to glass by 0.6 to 1.2 V, depending on the layer, so only the mean of many is a prediction. A state's shares are as the DFT code divides it among the atoms, and another division would give other shares.", "zero_of_the_shifts": "The blank only adds HfO₂ to HfO₂, which should shift nothing, yet its vacuum step lies 0.41 ± 0.05 V from that of the stack with no layer, for an unknown cause. So the zero of these shifts is unsure by about that much, and those from the blank were mostly more negative than the measured ones. This layer's mean shift is negative from the blank and positive from the stack with no layer, so the calculation doesn't show which way it moves a threshold.", "threshold_shift_of_all_cells_V": {"mean": -0.177, "standard_error": 0.065, "cells": 128, "mean_from_the_stack_with_no_layer": 0.232}, "r2SCAN": {"vacuum_step_hafnia_less_silica_eV": -1.345, "slab_gap_eV": 3.814, "highest_filled_state_shares": {"O": 0.94, "Si": 0.0, "Hf": 0.05, "Ta": 0.0, "Zr": 0.01}, "lowest_empty_state_shares": {"O": 0.35, "Si": 0.0, "Hf": 0.03, "Ta": 0.56, "Zr": 0.06}, "threshold_shift_V": -0.327, "largest_force_left_eV_per_angstrom": 0.096, "dopants": {"Ta": {"effective_coordination_number": 5.31, "oxygen_bond_angstrom": 1.955, "share_of_its_oxygens_on_Si": 0.19, "share_of_its_oxygens_on_Hf": 0.38}, "Zr": {"effective_coordination_number": 5.66, "oxygen_bond_angstrom": 2.097, "share_of_its_oxygens_on_Si": 0.1, "share_of_its_oxygens_on_Hf": 0.55}}, "Si_O_Si_bridges": 43, "oxygens_on_one_Si": 10, "O_O_bonds": 0}, "structure_from_the_learned_potentials": {"cell_angstrom": [10.5, 10.5, 31.0], "elements": "O O O O O Si Si O Si Si Si Si O O O O O O Si O O O Si O Si Si O Si Si O O O O O O Si O O O O Si O O O O Si Si Si O O O Si Si Si O O O O O O O Si O O O Si O O Si Si O O Hf O O O Hf Hf O O O O Hf O O Hf O O Hf O Hf O O O Hf O O O O O Hf Hf O O O O O O O Hf O O O O O O O Hf Hf Hf Hf O O O O O Hf O O Hf Hf O O Hf Hf O O Hf Hf O Hf Hf O O O O O Ta Ta Ta Zr O O O O O O Ta O Ta Zr O Zr O O O O O O O Zr O O O O O O O Zr Zr O O Ta", "tags": "000111011101001011000011101100111010001100010100101011000010011110001111122112112121112111222211122221122222211211121122211122222212112112111221111111111111111111111111111111111111111", "positions_angstrom": [[0.65, 7.372, 8.691], [7.923, 1.244, 8.92], [8.606, 9.774, 5.906], [3.662, 4.331, 18.238], [4.88, 3.477, 13.738], [7.713, 6.762, 10.099], [7.054, 9.508, 6.349], [6.254, 6.943, 10.808], [8.412, 2.742, 9.222], [4.841, 6.551, 11.522], [3.577, 5.791, 7.281], [3.663, 9.3, 11.847], [9.646, 9.429, 8.214], [1.666, 3.479, 5.354], [8.82, 7.943, 10.107], [0.365, 2.667, 7.453], [9.954, 2.712, 9.654], [1.527, 6.288, 11.188], [6.63, 6.561, 7.084], [2.725, 1.775, 6.976], [2.504, 6.864, 6.682], [7.392, 6.573, 8.529], [5.232, 1.908, 13.902], [0.961, 1.432, 11.334], [8.468, 9.18, 13.229], [6.426, 0.661, 8.657], [5.873, 0.419, 10.15], [8.35, 4.186, 11.694], [10.016, 9.482, 6.646], [9.395, 3.806, 5.582], [7.62, 3.251, 10.565], [8.508, 5.593, 10.894], [5.164, 9.648, 12.265], [0.58, 0.2, 6.463], [7.762, 10.03, 11.993], [1.262, 1.297, 7.466], [8.175, 3.65, 7.895], [7.003, 2.709, 5.655], [9.074, 4.327, 15.928], [4.001, 5.279, 10.969], [0.353, 3.848, 6.306], [1.536, 0.612, 8.894], [5.041, 6.431, 7.373], [7.448, 4.405, 13.039], [3.737, 4.37, 6.536], [2.946, 10.214, 14.534], [5.783, 1.675, 5.965], [3.136, 2.977, 5.971], [9.365, 7.888, 12.686], [4.432, 2.27, 5.238], [6.931, 4.026, 18.156], [7.929, 3.869, 6.308], [2.488, 5.262, 10.317], [1.469, 0.177, 10.428], [6.676, 9.743, 7.922], [6.801, 7.912, 6.18], [5.627, 1.62, 7.599], [6.175, 0.134, 5.523], [3.777, 7.765, 11.372], [0.434, 5.36, 6.923], [0.163, 8.031, 6.229], [10.164, 8.485, 9.408], [0.507, 9.338, 10.535], [5.181, 6.242, 13.085], [2.998, 10.238, 10.722], [0.928, 6.899, 7.135], [2.892, 5.455, 8.713], [7.207, 5.324, 6.198], [6.291, 0.163, 11.712], [0.409, 2.925, 10.93], [1.706, 3.83, 10.531], [1.344, 7.745, 14.677], [3.322, 2.571, 20.542], [1.58, 0.147, 23.75], [10.324, 8.252, 25.76], [8.408, 6.486, 20.031], [6.866, 7.651, 20.109], [3.327, 1.564, 24.233], [5.083, 6.289, 20.0], [3.361, 10.077, 17.73], [6.828, 0.194, 25.704], [10.452, 1.287, 22.094], [10.325, 6.812, 24.236], [5.021, 8.98, 19.766], [7.009, 4.07, 21.836], [8.693, 5.353, 21.598], [5.075, 7.927, 23.946], [6.336, 9.735, 17.276], [1.485, 10.237, 21.686], [3.365, 9.178, 21.848], [5.076, 9.4, 25.335], [8.587, 5.398, 23.75], [3.326, 0.194, 25.706], [8.573, 7.924, 23.948], [5.17, 5.076, 21.675], [3.257, 1.315, 22.133], [8.775, 1.205, 20.098], [6.822, 8.253, 25.762], [5.076, 2.678, 23.942], [6.828, 5.443, 25.705], [5.076, 4.15, 25.333], [1.512, 5.203, 21.708], [1.599, 1.072, 20.002], [10.329, 5.443, 25.71], [3.326, 5.445, 25.708], [3.327, 8.254, 25.76], [8.587, 0.147, 23.75], [1.578, 5.397, 23.75], [10.328, 0.192, 25.708], [1.554, 10.092, 18.418], [10.352, 3.992, 21.802], [8.577, 2.676, 23.948], [3.386, 6.561, 22.065], [1.815, 6.322, 20.043], [3.308, 4.047, 21.913], [1.576, 7.925, 23.949], [8.086, 9.302, 19.582], [0.006, 9.378, 15.728], [3.325, 6.815, 24.235], [6.824, 6.814, 24.236], [1.577, 9.4, 25.335], [1.776, 8.947, 19.973], [6.766, 6.56, 22.044], [8.187, 2.101, 17.016], [5.081, 0.151, 23.75], [10.328, 3.003, 25.757], [8.577, 9.398, 25.335], [6.825, 3.004, 25.759], [1.579, 2.675, 23.946], [1.579, 4.149, 25.335], [8.559, 10.233, 21.559], [3.329, 3.003, 25.759], [4.531, 0.911, 20.064], [3.379, 7.675, 20.343], [6.826, 1.566, 24.234], [10.38, 6.459, 22.161], [10.248, 9.289, 21.69], [8.58, 4.149, 25.334], [5.049, 10.268, 21.682], [6.768, 1.274, 21.936], [7.011, 2.624, 20.416], [10.328, 1.562, 24.233], [5.078, 5.4, 23.749], [8.608, 9.454, 16.518], [6.292, 1.796, 15.141], [8.732, 3.779, 19.92], [0.135, 5.517, 13.892], [6.243, 2.554, 16.886], [10.307, 5.726, 15.748], [6.041, 5.004, 14.196], [5.162, 5.642, 17.662], [6.619, 1.348, 18.725], [1.36, 8.448, 17.144], [3.314, 6.977, 18.07], [7.022, 6.166, 15.274], [1.722, 5.714, 16.278], [4.636, 1.702, 17.336], [2.798, 7.476, 16.134], [5.611, 4.189, 16.075], [5.025, 0.044, 18.353], [10.433, 2.508, 20.42], [9.408, 7.333, 15.861], [1.935, 5.234, 18.372], [5.15, 3.419, 20.326], [10.315, 5.272, 17.843], [10.354, 2.665, 18.308], [9.616, 9.979, 14.043], [10.37, 0.107, 17.561], [4.388, 6.44, 15.893], [1.648, 3.748, 19.984], [8.333, 0.166, 18.098], [3.68, 8.988, 15.367], [1.594, 0.1, 15.294], [9.858, 3.593, 12.009], [2.625, 9.464, 13.087], [6.044, 1.51, 12.557], [6.545, 7.137, 17.95], [6.777, 9.169, 21.718], [7.247, 8.039, 16.097], [0.634, 7.093, 12.822], [3.95, 0.953, 14.218], [7.265, 8.718, 14.217], [8.989, 3.79, 17.836]]}, "structure_after_r2SCAN": {"cell_angstrom": [10.5, 10.5, 31.0], "elements": "O O O O O Si Si O Si Si Si Si O O O O O O Si O O O Si O Si Si O Si Si O O O O O O Si O O O O Si O O O O Si Si Si O O O Si Si Si O O O O O O O Si O O O Si O O Si Si O O Hf O O O Hf Hf O O O O Hf O O Hf O O Hf O Hf O O O Hf O O O O O Hf Hf O O O O O O O Hf O O O O O O O Hf Hf Hf Hf O O O O O Hf O O Hf Hf O O Hf Hf O O Hf Hf O Hf Hf O O O O O Ta Ta Ta Zr O O O O O O Ta O Ta Zr O Zr O O O O O O O Zr O O O O O O O Zr Zr O O Ta", "tags": "000111011101001011000011101100111010001100010100101011000010011110001111122112112121112111222211122221122222211211121122211122222212112112111221111111111111111111111111111111111111111", "positions_angstrom": [[0.65, 7.372, 8.691], [7.923, 1.244, 8.92], [8.606, 9.774, 5.906], [4.212, 4.244, 18.204], [5.185, 3.447, 13.888], [7.768, 6.735, 10.08], [7.054, 9.508, 6.349], [6.333, 6.898, 10.833], [8.428, 2.739, 9.22], [4.909, 6.536, 11.529], [3.577, 5.791, 7.281], [3.832, 9.332, 11.806], [9.646, 9.429, 8.214], [1.666, 3.479, 5.354], [8.824, 7.957, 10.068], [0.365, 2.667, 7.453], [9.976, 2.69, 9.656], [1.588, 6.352, 11.168], [6.63, 6.561, 7.084], [2.725, 1.775, 6.976], [2.504, 6.864, 6.682], [7.392, 6.573, 8.529], [5.637, 1.898, 13.959], [1.022, 1.432, 11.326], [8.734, 8.994, 13.092], [6.426, 0.661, 8.657], [5.958, 0.406, 10.178], [8.408, 4.196, 11.653], [10.016, 9.482, 6.646], [9.395, 3.806, 5.582], [7.644, 3.229, 10.571], [8.602, 5.53, 10.746], [5.35, 9.634, 12.226], [0.58, 0.2, 6.463], [7.997, 9.979, 11.963], [1.262, 1.297, 7.466], [8.175, 3.65, 7.895], [7.003, 2.709, 5.655], [9.572, 4.287, 15.891], [4.034, 5.289, 10.966], [0.353, 3.848, 6.306], [1.536, 0.612, 8.894], [5.041, 6.431, 7.373], [7.526, 4.5, 12.977], [3.737, 4.37, 6.536], [3.393, 10.167, 14.55], [5.783, 1.675, 5.965], [3.136, 2.977, 5.971], [9.292, 7.558, 12.502], [4.432, 2.27, 5.238], [7.548, 3.882, 18.2], [7.929, 3.869, 6.308], [2.517, 5.281, 10.32], [1.523, 0.168, 10.426], [6.676, 9.743, 7.922], [6.801, 7.912, 6.18], [5.627, 1.62, 7.599], [6.175, 0.134, 5.523], [3.883, 7.787, 11.364], [0.434, 5.36, 6.923], [0.163, 8.031, 6.229], [10.178, 8.49, 9.401], [0.548, 9.324, 10.54], [5.23, 6.242, 13.089], [3.058, 10.217, 10.698], [0.928, 6.899, 7.135], [2.892, 5.455, 8.713], [7.207, 5.324, 6.198], [6.511, 0.13, 11.703], [0.442, 2.923, 10.922], [1.722, 3.857, 10.533], [1.742, 7.634, 14.633], [3.935, 2.495, 20.436], [2.209, 0.048, 23.644], [10.954, 8.153, 25.654], [9.009, 6.374, 19.914], [7.478, 7.548, 20.008], [3.957, 1.465, 24.127], [5.669, 6.19, 19.886], [3.965, 10.007, 17.565], [7.458, 0.095, 25.598], [11.094, 1.197, 21.989], [10.955, 6.713, 24.13], [5.624, 8.881, 19.669], [7.635, 3.974, 21.737], [9.321, 5.255, 21.492], [5.705, 7.828, 23.84], [6.918, 9.625, 17.229], [2.116, 10.153, 21.574], [3.986, 9.084, 21.757], [5.706, 9.301, 25.228], [9.217, 5.3, 23.644], [3.956, 0.096, 25.6], [9.203, 7.826, 23.842], [5.786, 4.974, 21.574], [3.87, 1.231, 22.027], [9.386, 1.116, 20.0], [7.452, 8.154, 25.656], [5.706, 2.579, 23.836], [7.457, 5.344, 25.599], [5.706, 4.051, 25.227], [2.124, 5.104, 21.608], [2.214, 0.978, 19.871], [10.959, 5.344, 25.604], [3.956, 5.346, 25.602], [3.957, 8.156, 25.654], [9.217, 0.048, 23.644], [2.208, 5.298, 23.644], [10.958, 0.094, 25.602], [2.162, 9.989, 18.295], [10.977, 3.887, 21.726], [9.206, 2.577, 23.842], [4.011, 6.468, 21.965], [2.438, 6.226, 19.934], [3.923, 3.954, 21.813], [2.205, 7.826, 23.843], [8.695, 9.188, 19.476], [0.517, 9.247, 15.652], [3.954, 6.716, 24.129], [7.454, 6.715, 24.13], [2.206, 9.301, 25.229], [2.42, 8.868, 19.854], [7.372, 6.463, 21.926], [8.78, 2.018, 16.961], [5.711, 0.052, 23.643], [10.958, 2.904, 25.651], [9.206, 9.3, 25.229], [7.454, 2.905, 25.653], [2.209, 2.576, 23.84], [2.208, 4.05, 25.229], [9.17, 10.139, 21.448], [3.958, 2.904, 25.653], [5.106, 0.797, 19.981], [3.984, 7.586, 20.26], [7.455, 1.467, 24.128], [11.005, 6.365, 22.044], [10.872, 9.213, 21.57], [9.209, 4.05, 25.228], [5.678, 10.17, 21.592], [7.382, 1.17, 21.829], [7.639, 2.549, 20.31], [10.957, 1.463, 24.127], [5.707, 5.301, 23.642], [9.116, 9.593, 16.227], [6.8, 1.773, 15.103], [9.38, 3.681, 19.858], [0.387, 5.584, 13.805], [6.839, 2.489, 16.86], [10.781, 5.687, 15.671], [6.199, 5.102, 14.249], [5.665, 5.589, 17.618], [7.206, 1.221, 18.663], [1.911, 8.324, 17.047], [3.874, 6.867, 17.898], [7.422, 6.22, 15.127], [2.198, 5.567, 16.162], [5.223, 1.68, 17.346], [3.264, 7.32, 15.975], [6.224, 4.163, 16.132], [5.598, -0.044, 18.282], [11.054, 2.404, 20.329], [9.868, 7.291, 15.953], [2.466, 5.115, 18.28], [5.763, 3.312, 20.254], [10.846, 5.224, 17.805], [11.0, 2.604, 18.195], [10.227, 9.408, 13.735], [10.906, -0.083, 17.579], [4.829, 6.189, 15.712], [2.241, 3.66, 19.909], [8.902, 0.064, 17.999], [4.123, 8.845, 15.228], [2.061, 0.034, 15.376], [9.898, 3.582, 12.006], [2.892, 9.574, 13.102], [6.334, 1.483, 12.56], [7.091, 7.042, 17.849], [7.398, 9.063, 21.62], [7.806, 8.005, 16.042], [0.716, 7.234, 12.76], [4.402, 0.907, 14.344], [7.604, 8.774, 14.214], [9.592, 3.707, 17.789]]}, "run_times": ["melt and quench of 2 cells with the learned potential PET-MAD, 64 runs (183 atoms): 2,191 to 5,471 s each on 4 vCPUs (AMD EPYC, Intel Xeon).", "r²SCAN relaxation, 128 runs (183 atoms): 156 to 1,100 s each on 16 vCPUs (AMD EPYC, Intel Xeon).", "HSE06 single point, 4 runs (183 atoms): 549 to 808 s each on 16 vCPUs (AMD EPYC)."]}